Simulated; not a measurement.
{"formula": "ScRh3Al2", "space_group": "P4/mmm", "property": "electric field gradients and quadrupole couplings", "method": {"name": "r²SCAN", "program": "dft", "known_error": "In our tests on 74 crystals, 83 quadrupole couplings of various elements lay typically 10% from the measured ones, and within 25% four times in five, though small ones can be far off."}, "notes": ["The gradients are for atoms at rest. Vzz is the tensor's principal value of largest size. A coupling is the size of eQVzz/h, for the isotope's tabulated quadrupole moment Q (Stone, IAEA, INDC(NDS)-0833, 2021). A site's number counts its element's sites in the structure's order."], "caution": "Some of these results are doubtful; see the notes after them.", "values": {"sites": {"Sc": {"Vzz_1e21_V_per_m2": 0.49, "asymmetry": 0.0, "isotope": "45Sc", "quadrupole_coupling_size_MHz": 2.62, "highest_NQR_line_MHz": 0.562}, "Rh1": {"Vzz_1e21_V_per_m2": -4.67, "asymmetry": 0.0}, "Rh2": {"Vzz_1e21_V_per_m2": 0.62, "asymmetry": 0.0}, "Al": {"Vzz_1e21_V_per_m2": -0.5, "asymmetry": 0.0, "Vzz_axis": "along c", "isotope": "27Al", "quadrupole_coupling_size_MHz": 1.78, "highest_NQR_line_MHz": 0.534}}}, "structure": {"cell": {"a": 3.056, "c": 9.178}, "sites": [["Sc", "1a", 0, 0, 0], ["Rh", "1d", 0.5, 0.5, 0.5], ["Rh", "2h", 0.5, 0.5, 0.1817], ["Al", "2g", 0, 0, 0.3386]], "relaxed_in": "r²SCAN", "starting_structure": "a calculated one from the Alexandria database"}, "ground_state": {"method": "r²SCAN", "program": "dft", "energy_above_hull_meV_per_atom": 52, "magnetic_order": "none"}, "notes_on_the_results": {"notes": ["By Löwdin's projections, Al's p orbital along the axis of Vzz holds 0.79 electrons, and the two across it 0.72 each on average. These counts move charge from anions to cations, so they compare only between sites with like neighbours, and to about 0.03 electron. In our tests an imbalance of under 0.2 electron followed the gradient poorly.", "At Sc, Rh1 and Rh2, a coarser mesh of k-points may change the gradient by up to a quarter, or by 0.04 × 10²¹ V/m² where it is small.", "The remaining notes are on the crystal's structure and ground state.", "Another structure of this formula, one from Alexandria in space group P-3m1, lies 47 meV per atom below the crystal."]}, "run_times": {"this_property": ["r²SCAN single point with electric field gradients (6 atoms, 4,332 k-points): 8 s on 16 vCPUs (AMD EPYC).", "r²SCAN single point with electric field gradients (6 atoms, 2,250 k-points): 18 s on 4 vCPUs (Intel Xeon).", "r²SCAN single point (6 atoms, 1,014 k-points): 12 s on 4 vCPUs (Intel Xeon).", "Together these used 4.1 vCPU-minutes."]}}